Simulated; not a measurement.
{"formula": "La5Co2Ga", "space_group": "I4/mcm", "property": "Bader charges", "method": {"name": "r²SCAN, with Bader's analysis of the density", "program": "our DFT code", "known_error": "In our tests on over 100 crystals, our DFT code's and VASP's mean charges of an element differed by 0.01 e in the median, and by about 0.3 e at most, in perchlorates, where our DFT code's match a calculation with all the electrons."}, "notes": ["A Bader charge is not an oxidation state: in a salt it's usually smaller, and in an alloy it also counts how the atoms share the space.", "Our own script averages the atoms' charges, and gives any maximum of the density on a bond between two like atoms of a non-metal or metalloid to those atoms.", "Electrons between the atoms, as in an electride, count as an atom's unless the density has a maximum there.", "The remaining notes are on the crystal's structure and ground state.", "r²SCAN puts the magnetic metals Cr, Fe and Co too low in energy beside many of their compounds, so one that has been made can seem unstable, most of all where that element is among its competing phases.", "r²SCAN can give a metal moments that are too large, or that the real one lacks, and can choose the wrong order."], "values": {"mean_charges_e": {"La": 0.91, "Co": -1.42, "Ga": -1.69}, "mean_basin_volumes_Å3": {"La": 26.5, "Co": 24.1, "Ga": 33.3}}, "structure": {"cell": {"a": 8.005, "c": 13.36}, "sites": [["La", "4c", 0, 0, 0], ["La", "16l", 0.1604, 0.6604, 0.1389], ["Co", "8h", 0.3677, 0.8677, 0], ["Ga", "4a", 0, 0, 0.25]], "relaxed_in": "r²SCAN", "starting_structure": "a calculated one from the Alexandria database"}, "ground_state": {"method": "r²SCAN", "program": "our DFT code", "energy_above_hull_meV_per_atom": 75, "magnetic_order": "antiferromagnetic"}, "run_times": {"this_property": ["Our DFT code, r²SCAN single point with Bader charges (32 atoms, 100 k-points, spin-polarised): 2.1 min on 16 vCPUs (AMD EPYC)."]}}